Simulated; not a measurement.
{"series": "β-Hydride elimination from NEt2 in B(NEt2)Z2, in the gas", "what_changes": "the ligand Z, which stays", "about": "These values are gathered from the members' own records, and the series may have further members that aren't given here. A pair of members is compared in the methods that have both. The methods disagree on it if two put it in opposite orders, each by more than any stated margin, and it's otherwise too close to tell if one is within that margin. Signs are counted likewise. A percentage is null where the mean size is within the margin. Agreement between methods doesn't show that they're right.", "quantities": [{"quantity": "the reaction's enthalpy at 298 K, in kJ/mol", "methods_and_checks": ["Single points, in Gaussian bases, on PBE0-D3(BJ) structures, with shared vibrational and spin–orbit terms. CCSD(T) is in a triple-zeta basis, with MP2's correction to quadruple zeta. A member may never have been made. The check that follows covers only the members that are marked as within it. On 16 measured enthalpies of reductive elimination (of H2, CH4, SiH4 or a halogen, mostly from groups 13 and 14), ωB97M-V is off by a mean of 11 kJ/mol (3.7%), and passes the marks that were set beforehand."], "members": [{"member": "BH2(NEt2) (Z = H)", "ωB97M-V": 236.6, "PBE0-D3(BJ)": 247.3, "r²SCAN-D4": 238.3, "ωB97M(2)": 237.6, "CCSD(T)": 233.3}, {"member": "BMe2(NEt2) (Z = Me)", "ωB97M-V": 208.9, "PBE0-D3(BJ)": 215.3, "r²SCAN-D4": 205.8, "ωB97M(2)": 210.6, "CCSD(T)": 209.4}, {"member": "BCl2(NEt2) (Z = Cl)", "ωB97M-V": 213.1, "PBE0-D3(BJ)": 220.1, "r²SCAN-D4": 210.7, "ωB97M(2)": 214.1, "CCSD(T)": 210.7}, {"member": "B(NEt2)3 (Z = NEt2, diethylamido)", "ωB97M-V": 136.0, "PBE0-D3(BJ)": 140.2, "r²SCAN-D4": 132.9, "ωB97M(2)": 133.1, "CCSD(T)": 131.4}], "agreement": {"margin": 4.0, "all methods": {"on_each_member's_sign": {"agree": 4, "disagree": 0}, "on_each_pair's_order": {"agree": 5, "disagree": 0, "too_close_to_tell": 1}}, "PBE0-D3(BJ) against ωB97M-V": {"on_each_member's_sign": {"agree": 4, "disagree": 0}, "on_each_pair's_order": {"agree": 6, "disagree": 0}, "mean_difference": 7.08, "mean_absolute_difference_as_percent_of_the_mean_size": 3.6, "mean_absolute_difference_in_changes_between_members_as_percent_of_their_mean_size": 6.6}, "r²SCAN-D4 against ωB97M-V": {"on_each_member's_sign": {"agree": 4, "disagree": 0}, "on_each_pair's_order": {"agree": 6, "disagree": 0}, "mean_difference": -1.72, "mean_absolute_difference_as_percent_of_the_mean_size": 1.3, "mean_absolute_difference_in_changes_between_members_as_percent_of_their_mean_size": 4.9}, "ωB97M(2) against ωB97M-V": {"on_each_member's_sign": {"agree": 4, "disagree": 0}, "on_each_pair's_order": {"agree": 5, "disagree": 0, "too_close_to_tell": 1}, "mean_difference": 0.2, "mean_absolute_difference_as_percent_of_the_mean_size": 0.8, "mean_absolute_difference_in_changes_between_members_as_percent_of_their_mean_size": 4.5}, "CCSD(T) against ωB97M-V": {"on_each_member's_sign": {"agree": 4, "disagree": 0}, "on_each_pair's_order": {"agree": 5, "disagree": 0, "too_close_to_tell": 1}, "mean_difference": -2.45, "mean_absolute_difference_as_percent_of_the_mean_size": 1.4, "mean_absolute_difference_in_changes_between_members_as_percent_of_their_mean_size": 5.3}}}, {"quantity": "the saddle point's enthalpy over the separate reactants at 298 K, in kJ/mol", "methods_and_checks": ["Single points, in Gaussian bases, on PBE0-D3(BJ) structures, with shared vibrational and spin–orbit terms. CCSD(T) is in a triple-zeta basis, with MP2's correction to quadruple zeta. A member may never have been made. The check that follows covers only the members that are marked as within it. A check on 9 measured activation energies (of β-hydride elimination from alkyls of B, Al and Ga, and of the decay of SiH4, Si2H6 and GeH4) missed its marks, as only 5 gave a saddle in PBE0. With ωB97M-V added for such saddles, 9 of the same cases give one, and ωB97M-V is off by a mean of 10 kJ/mol (6.3%), and most on Si2H6, whose saddle lies under its products. Its changes between like molecules are 83% off, and too few are clear for a verdict."], "members": [{"member": "BH2(NEt2) (Z = H)", "note": "In enthalpy the saddle lies below the separate products, so parting those takes more than this barrier.", "ωB97M-V": 206.0, "PBE0-D3(BJ)": 199.6, "r²SCAN-D4": 190.8, "ωB97M(2)": 210.9, "CCSD(T)": 212.7}, {"member": "BMe2(NEt2) (Z = Me)", "ωB97M-V": 230.4, "PBE0-D3(BJ)": 229.6, "r²SCAN-D4": 220.3, "ωB97M(2)": 232.2, "CCSD(T)": 231.9}, {"member": "BCl2(NEt2) (Z = Cl)", "ωB97M-V": 243.1, "PBE0-D3(BJ)": 238.9, "r²SCAN-D4": 233.7, "ωB97M(2)": 248.4, "CCSD(T)": 250.3}, {"member": "B(NEt2)3 (Z = NEt2, diethylamido)", "ωB97M-V": 278.4, "PBE0-D3(BJ)": 272.4, "r²SCAN-D4": 263.8, "ωB97M(2)": 282.9, "CCSD(T)": 283.6}], "agreement": {"margin": 4.0, "all methods": {"on_each_member's_sign": {"agree": 4, "disagree": 0}, "on_each_pair's_order": {"agree": 6, "disagree": 0}}, "PBE0-D3(BJ) against ωB97M-V": {"on_each_member's_sign": {"agree": 4, "disagree": 0}, "on_each_pair's_order": {"agree": 6, "disagree": 0}, "mean_difference": -4.35, "mean_absolute_difference_as_percent_of_the_mean_size": 1.8, "mean_absolute_difference_in_changes_between_members_as_percent_of_their_mean_size": 8.1}, "r²SCAN-D4 against ωB97M-V": {"on_each_member's_sign": {"agree": 4, "disagree": 0}, "on_each_pair's_order": {"agree": 6, "disagree": 0}, "mean_difference": -12.3, "mean_absolute_difference_as_percent_of_the_mean_size": 5.1, "mean_absolute_difference_in_changes_between_members_as_percent_of_their_mean_size": 9.5}, "ωB97M(2) against ωB97M-V": {"on_each_member's_sign": {"agree": 4, "disagree": 0}, "on_each_pair's_order": {"agree": 6, "disagree": 0}, "mean_difference": 4.12, "mean_absolute_difference_as_percent_of_the_mean_size": 1.7, "mean_absolute_difference_in_changes_between_members_as_percent_of_their_mean_size": 4.7}, "CCSD(T) against ωB97M-V": {"on_each_member's_sign": {"agree": 4, "disagree": 0}, "on_each_pair's_order": {"agree": 6, "disagree": 0}, "mean_difference": 5.15, "mean_absolute_difference_as_percent_of_the_mean_size": 2.2, "mean_absolute_difference_in_changes_between_members_as_percent_of_their_mean_size": 8.1}}}]}